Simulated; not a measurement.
{"formula": "CaAu3Si", "space_group": "P4/nmm", "property": "electric field gradients and quadrupole couplings", "method": {"name": "r²SCAN", "program": "dft", "known_error": "These runs use's own PAW data, which differ from the ground state's."}, "notes": ["The gradients are for atoms at rest. Vzz is the tensor's principal value of largest size. A coupling is the size of eQVzz/h, for the isotope's tabulated quadrupole moment Q (Stone, IAEA, INDC(NDS)-0833, 2021). A site's number counts its element's sites in the structure's order.", "Spin–orbit coupling is left out, which can move the gradients at and beside Au. In our tests it moved some heavy elements' by next to nothing, and Bi's in Bi₂Se₃ by over half."], "caution": "Some of these results are doubtful; see the notes after them.", "structure": {"origin_choice": 2, "cell": {"a": 6.149, "c": 5.39}, "sites": [["Ca", "2a", 0.75, 0.25, 0], ["Au", "2c", 0.25, 0.25, 0.1565], ["Au", "4e", 0, 0, 0.5], ["Si", "2c", 0.25, 0.25, 0.723]], "relaxed_in": "r²SCAN", "starting_structure": "a calculated one, made by putting other elements into a structure from the Materials Project or the Crystallography Open Database and relaxing it with the learned potential PET-OMat"}, "values": {"sites": {"Ca": {"Vzz_1e21_V_per_m2": 0.81, "asymmetry": 0.0, "isotope": "43Ca", "quadrupole_coupling_size_MHz": 0.801, "highest_NQR_line_MHz": 0.172}, "Au1": {"Vzz_1e21_V_per_m2": -16.6, "asymmetry": 0.0, "Vzz_axis": "along c (towards a neighbouring Si)", "isotope": "197Au", "quadrupole_coupling_size_MHz": 220, "highest_NQR_line_MHz": 110}, "Au2": {"Vzz_1e21_V_per_m2": -23.3, "asymmetry": 0.17, "Vzz_axis": "towards a neighbouring Si", "isotope": "197Au", "quadrupole_coupling_size_MHz": 308, "highest_NQR_line_MHz": 155}, "Si": {"Vzz_1e21_V_per_m2": 0.63, "asymmetry": 0.0}}}, "ground_state": {"method": "r²SCAN", "program": "dft", "energy_above_hull_meV_per_atom": 5, "magnetic_order": "none"}, "notes_on_the_results": {"notes": ["By Löwdin's projections in the DFT code, Au1's d orbitals hold 9.66 electrons, and dxy + dx²−y² − (dxz + dyz)/2 − dz² is +0.10, with z along the axis of Vzz; Au2's d orbitals hold 9.67 electrons, and dxy + dx²−y² − (dxz + dyz)/2 − dz² is +0.13, with z along the axis of Vzz. These counts move charge from anions to cations, so they compare only between sites with like neighbours, and to about 0.03 electron. A positive imbalance makes Vzz more positive, but uneven p orbitals, which aren't counted, often outweigh it.", "The gradient at Au1 and Au2 is less sure than the known error says. Those of linear gold(I) were 11 to 38% too small, and those of square-planar gold(III) up to 1.9 mm/s off, most of all where the measured one is near zero.", "At Ca and Si, a coarser mesh of k-points may change the gradient by up to a quarter, or by 0.04 × 10²¹ V/m² where it is small."]}, "run_times": {"this_property": ["r²SCAN single point with electric field gradients (10 atoms, 1,936 k-points): 1.9 min on 4 vCPUs (Intel Xeon).", "r²SCAN single point with electric field gradients on a coarser k-mesh as a check (10 atoms, 972 k-points): 50 s on 4 vCPUs (Intel Xeon).", "r²SCAN single point (10 atoms, 432 k-points): 27 s on 4 vCPUs (AMD EPYC).", "Together these used 13 vCPU-minutes."]}}